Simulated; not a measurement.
{"formula": "Tl2SrPuSe4", "space_group": "P2/m", "property": "orbital make-up of the electronic states", "method": {"name": "r²SCAN+rVV10, with Löwdin's projections of the states", "program": "our DFT code", "known_error": "In our tests on 61 crystals, our DFT code and VASP agreed within 0.05 eV on a centre and 1 point on a share nine times in ten, but another choice of orbitals often changes a share by 10 to 60% of itself, and typically moves a centre by 0.1 eV, or by 0.3 for an early metal's d and 0.7 for a metal's p."}, "notes": ["Our DFT code projects the states on free atoms' orbitals, made orthogonal by Löwdin's method, and our own script averages over energy, so counts and shares are approximate.", "A shell's centre is the mean energy of the middle 80% of its filled states, over all its element's atoms, and its marks are the means around their 10% and 90% points. Its count includes its share of the bonds, so a formally empty shell has one too.", "Energies are from the valence-band top, and states are counted down to −12 eV, or −17 for Tl 6s, Tl 6p, Pu 6d and Se 4p. A shell may have gaps between its marks, so its centre is a mean and needn't be a level. Weight in a distant band can pull a mark far out, and the centre too.", "In reality the 5f states of Pu are much changed by spin–orbit coupling and by correlation, which are left out, so their figures are only a rough guide.", "The shares of the highest filled and the lowest empty state are means over any states that are degenerate with them. Those within 0.3 eV can differ, since a flatter band nearby can outweigh that state.", "The rest of the states lies in shells that aren't named, such as most elements' outer s, or in no orbital, as between the atoms. Most metals' empty p shells aren't projected on, so their neighbours' counts and shares take in part of that weight.", "The empty d shell of Sr is projected on for the shares, and not for the counts.", "The d shells of Sr and Pu are wide enough to take in part of the neighbours' states, so their weight in the filled states can be too high.", "These states are calculated without spin–orbit coupling, which would split Se 4p and Tl 6p.", "The remaining notes are on the crystal's structure and ground state.", "A partly filled 5f shell has several states in r²SCAN, and a calculation can end in one that is up to 0.1 eV per atom above the lowest, with another gap and another ranking of the magnetic orders.", "r²SCAN puts the filled 5f levels of plutonium too high and the empty ones too low, so the real gap may be much wider than r²SCAN's.", "r²SCAN+rVV10 can choose the wrong magnetic order, or give one to a crystal that really has none."], "caution": "The crystal's structure or ground state is in some doubt; see the notes after the results.", "structure": {"cell": {"a": 7.451, "b": 4.311, "c": 7.94, "beta": 108.14}, "sites": [["Tl", "1a", 0, 0, 0], ["Tl", "1e", 0.5, 0.5, 0], ["Sr", "1f", 0, 0.5, 0.5], ["Pu", "1g", 0.5, 0, 0.5], ["Se", "2m", 0.2655, 0, 0.7157], ["Se", "2n", 0.2829, 0.5, 0.29]], "relaxed_in": "r²SCAN+rVV10", "starting_structure": "a calculated one from the Alexandria database"}, "values": {"filled_shells": {"Tl 6s": {"electrons_per_atom": 1.9, "centre_eV": -4.49, "lower_mark_eV": -5.8, "upper_mark_eV": -0.8}, "Tl 6p": {"electrons_per_atom": 0.9, "centre_eV": null, "lower_mark_eV": null, "upper_mark_eV": -1.5}, "Pu 6d": {"electrons_per_atom": 2.3, "centre_eV": null, "lower_mark_eV": null, "upper_mark_eV": -1.3}, "Pu 5f": {"electrons_per_atom": 5.1, "centre_eV": -1.61, "lower_mark_eV": -2.3, "upper_mark_eV": -0.7}, "Se 4p": {"electrons_per_atom": 4.6, "centre_eV": -2.05, "lower_mark_eV": -3.7, "upper_mark_eV": -0.9}}, "shares_within_0.3_eV_of_the_valence_band_top_percent": {"Se 4p": 40, "Pu 5f": 35, "Tl 6s": 17, "Sr 4d": 2, "Pu 6d": 2, "Tl 6p": 1, "the rest": 2}, "shares_within_0.3_eV_of_the_conduction_band_bottom_percent": {"Pu 5f": 73, "Se 4p": 19, "Tl 6p": 2, "Sr 4d": 2, "Tl 6s": 2, "Pu 6d": 1, "the rest": 1}, "shares_of_the_highest_filled_state_percent": {"Pu 5f": 55, "Se 4p": 31, "Tl 6s": 11, "the rest": 2}, "shares_of_the_lowest_empty_state_percent": {"Pu 5f": 75, "Se 4p": 19, "Sr 4d": 3, "Tl 6p": 2, "the rest": 2}}, "ground_state": {"method": "r²SCAN+rVV10", "program": "our DFT code", "energy_above_hull_meV_per_atom": 34, "magnetic_order": "antiferromagnetic"}, "notes_on_the_results": {"notes": ["Part of Tl 6p lies far down, among the s bands, which pull its lower mark down to −12.2 eV, and can pull its centre too, which comes out at −3.95 eV, so neither is given as a value.", "Part of Pu 6d lies far down, among the s bands, which pull its lower mark down to −12.4 eV, and can pull its centre too, which comes out at −4.22 eV, so neither is given as a value.", "The remaining notes are on the crystal's structure and ground state.", "The ground state's moments on plutonium are the spins alone, without the orbital moments that spin–orbit coupling brings. The real moments on plutonium, and their order, may be quite different, or they may vanish."]}, "run_times": {"this_property": ["Our DFT code, r²SCAN+rVV10 single point with density of states, 2 runs (16 atoms, 4×4×4 k-mesh, 8×8×8 k-mesh for the density of states, spin-polarised): 2.8 to 3.0 min each on 16 vCPUs (Intel Xeon).", "Of these, the runs added for the analysis of the shells (methods run: r²SCAN+rVV10) used 49 vCPU-minutes.", "Of these, the runs added for the analysis of the band edges (methods run: r²SCAN+rVV10) used 45 vCPU-minutes.", "A calculation may also rest on runs that weren't added for it."]}}